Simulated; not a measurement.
{"series": "Guests making the same hops into vacancies of amorphous W₆₄B₂₀N₁₆, in which only the guest changes", "guest": "Au", "host": "amorphous W₆₄B₂₀N₁₆", "what": "One Au atom on a site of W, hopping into a vacancy of that site's element beside it. A real glass needn't diffuse by vacancies, which can close up, above all when it's warm.", "method": "Plane-wave PAW DFT in our DFT code, in neutral cells at the host's own lattice, with a Gaussian smearing of 0.1 eV and no vibrational terms. r²SCAN relaxed the atoms to about 0.025 eV/Å, and ran climbing-image elastic bands to 0.06, at the one k-point (¼, ¼, ¼) and without the program's default test that a top has only one unstable direction. Its energies are single points with a search for lower electronic states, on a shifted 2×2×2 mesh, with a smooth cutoff centred on 510 eV, and are extrapolated to no smearing. PBEsol and RPBE have the same structures, scaled to the host's volume in that functional, with no relaxation or search of their own, so a very low barrier can come out negative. They start from r²SCAN's state, or for a foreign guest from V to Ni afresh, with a moment on it.", "search": "The learned potential PET-MAD-S 1.6 tried 24 random vacancies, each with up to three of its nearest like atoms. 24 stayed open at both ends of a hop with a barrier, and each took its easiest such hop. r²SCAN ran 12 of them for the host's own atom, and these are among those that it confirmed. So they aren't a fair sample of all its sites, and probably favour that atom over a guest. A guest starts from that atom's band. The potential also relaxed three bowed paths for it, and r²SCAN ran the lowest that went another way, if that was about as low. Other neighbours' hops, and the vacancy's way back round the guest, weren't tried.", "definitions": "The substitution energy is that of exchanging a host atom for the guest, with both elements as reservoirs. It and the binding count from any lower state to which the host relaxed once its atom was put back (host_settled_by_eV). A vacancy's formation energy is against its own element too. The binding is positive where the guest makes the vacancy cheaper to form. The barrier is the path's top over its start. The activation over the host's own atom is the guest's barrier, less that atom's on the same hop and less the binding. An element's reference is its crystal, relaxed in each functional: face-centred cubic Au; body-centred cubic W. A rate is (kT/h) exp(−barrier/kT), with that prefactor assumed, for a guest that is already at the start. It ignores the hop back, and so is no rate of diffusion. Neighbours lie within 0.45 Å of the sum of the two covalent radii. Charges and volumes are Bader's, and are null where the program warned of unstable basins at or beside the guest, and for Be, whose charges proved erratic. Moments are Hirshfeld's, and in a host that is otherwise no magnet a small one on the cell alone may be an artefact. atoms_near lists those within 3.6 Å of the guest, by their x, y and z from it in Å. band is at the one k-point, and gives each image's distance of the guest from its start in Å, and its energy in eV. Of the other bands, an unfinished one was usually stopped as too high, so its top is no saddle, and one to no well ends under 0.05 eV below its top. band's_warnings are the program's own codes. estimated_change_at_a_relaxed_volume_eV comes from the pressures and the bulk modulus, and isn't included in any value.", "lab_check": "This sort of host hasn't been checked. In metallic glasses, changes between guests in the main method's mean activation over the host's own atom missed those in measured activation energies of diffusion by 105% of their size.", "known_errors": "Sites differ, and one guest's barriers in one host scatter by a median 60% of their mean. A missed path leaves a barrier too high. Twice as many bowed paths from another seed moved 48 barriers by a mean of 0.000 eV (0.0% of their mean size). Going from the one k-point to the mesh moved 1309 barriers of voids and vacancies by a mean of 0.05 eV (5% of their mean size), and a 3×3×3 mesh then moved 16 voids' barriers by a mean of 0.02 eV (1% of their mean size). VASP's r²SCAN, on the same structures, differed from 23 barriers by a mean of 0.005 eV (0.5% of their mean size). The test of a top's order left 13 voids' barriers unchanged, 12 of them in metallic glasses. Three more, in trial cells of nitrides, gave no comparison, as the repeat found a lower start. No larger cell was tried.", "the_host": {"cells": "3 periodic cells with no surface, chosen from four or five for a low energy and no strong Bragg peak, though so small a cell can be partly ordered or demixed. Learned potentials quenched them from the melt (NEP89, under 1 GPa, at about 10 and 200 K/ps; PET-MAD-S 1.6 at about 400 K/ps), with springs to keep hot anions from pairing. The learned PET-MAD-S 1.6 annealed each briefly and kept whichever of 630 or more local disturbances, swaps of unlike atoms among them, lowered it, and r²SCAN relaxed it to about zero stress. Such a glass can still settle further, and a deposited film can be more porous, less pure or crystalline.", "atoms_in_a_cell": {"B": 22, "N": 18, "W": 70}, "in_r²SCAN_without_spin": {"density_g_cm3": 16.06, "one_cell's_rough_bulk_modulus_GPa": 290, "states_at_the_Fermi_level_per_eV_and_atom": 0.43, "mean_Bader_charges_e": {"B": -0.95, "N": -1.54, "W": 0.7}}}, "over_the_hops": {"on_W_sites": {"substitution_energy_eV": {"count": 4, "mean": {"r²SCAN": 1.78, "PBEsol": 1.68, "RPBE": 1.71}, "r²SCAN's_range": [1.32, 2.28], "r²SCAN's_standard_error": 0.2, "methods'_agreement_beyond_0.05_eV": {"on_each_member's_sign": {"agree": 4, "disagree": 0}, "on_each_pair's_order": {"agree": 6, "disagree": 0}}}, "binding_to_the_vacancy_eV": {"count": 2, "mean": {"r²SCAN": 0.66, "PBEsol": 0.64, "RPBE": 0.69}, "r²SCAN's_range": [0.39, 0.94], "r²SCAN's_standard_error": 0.28, "methods'_agreement_beyond_0.05_eV": {"on_each_member's_sign": {"agree": 2, "disagree": 0}, "on_each_pair's_order": {"agree": 1, "disagree": 0}}}, "barrier_eV": {"count": 2, "mean": {"r²SCAN": 0.34, "PBEsol": 0.33, "RPBE": 0.3}, "r²SCAN's_range": [0.1, 0.57], "r²SCAN's_standard_error": 0.24, "methods'_agreement_beyond_0.05_eV": {"on_each_member's_sign": {"agree": 2, "disagree": 0}, "on_each_pair's_order": {"agree": 1, "disagree": 0}}}, "activation_over_the_host's_own_atom_eV": {"count": 2, "mean": {"r²SCAN": -1.12, "PBEsol": -0.9, "RPBE": -1.05}, "r²SCAN's_range": [-1.37, -0.87], "r²SCAN's_standard_error": 0.25, "methods'_agreement_beyond_0.05_eV": {"on_each_member's_sign": {"agree": 2, "disagree": 0}, "on_each_pair's_order": {"agree": 1, "disagree": 0}}}}}, "hops": [{"hop": 1, "cell": 2, "between_sites_of": "W", "barrier_eV": {"r²SCAN": 0.57, "PBEsol": 0.57, "RPBE": 0.54}, "end_over_start_eV": {"r²SCAN": 0.25, "PBEsol": 0.23, "RPBE": 0.25}, "substitution_energy_eV": {"r²SCAN": 1.8, "PBEsol": 1.73, "RPBE": 1.75}, "binding_to_the_vacancy_eV": {"r²SCAN": 0.94, "PBEsol": 0.92, "RPBE": 0.98}, "activation_over_the_host's_own_atom_eV": {"r²SCAN": -1.37, "PBEsol": -1.07, "RPBE": -1.21}, "barrier_of_the_host's_own_atom_eV": {"r²SCAN": 1.01, "PBEsol": 0.71, "RPBE": 0.78}, "vacancy's_formation_energy_with_no_guest_eV": {"r²SCAN": 1.49, "PBEsol": 1.82, "RPBE": 1.51}, "log10_of_the_hop's_rate_per_s": {"100 °C": {"r²SCAN": 5.1, "PBEsol": 5.2, "RPBE": 5.5, "spread": 0.4}, "400 °C": {"r²SCAN": 8.8, "PBEsol": 8.9, "RPBE": 9.1, "spread": 0.3}}, "in_r²SCAN": {"with_no_vacancy": {"distance_from_the_site_Å": 0.1, "neighbours": {"B": {"count": 2, "shortest_Å": 2.17, "mean_Å": 2.3}, "N": {"count": 1, "shortest_Å": 2.17, "mean_Å": 2.17}, "W": {"count": 9, "shortest_Å": 2.72, "mean_Å": 2.96}}, "charge_e": -0.41, "volume_Å³": 17.0, "moment_μB": 0.0}, "at_the_start": {"neighbours": {"B": {"count": 2, "shortest_Å": 2.23, "mean_Å": 2.24}, "W": {"count": 8, "shortest_Å": 2.75, "mean_Å": 2.91}}, "charge_e": -0.51, "volume_Å³": 18.6, "moment_μB": 0.0, "atoms_near": "B 0.11 2.17 -0.51; B -1.49 0.11 1.68; N -0.76 -0.87 -2.32; W -0.24 2.19 1.66; W 1.47 -0.51 -2.30; W -0.94 -2.33 1.25; N 2.58 -1.11 -0.65; W -0.54 1.34 -2.52; W -2.29 1.85 0.11; W 0.46 -0.15 2.95; N 0.76 -2.89 0.17; W -2.24 -1.78 -1.07; W 2.07 -1.84 1.34; B 2.74 0.04 2.28"}, "at_the_top": {"neighbours": {"B": {"count": 1, "shortest_Å": 2.17, "mean_Å": 2.17}, "N": {"count": 1, "shortest_Å": 2.32, "mean_Å": 2.32}, "W": {"count": 8, "shortest_Å": 2.67, "mean_Å": 3.04}}, "charge_e": -0.28, "volume_Å³": 18.3, "moment_μB": 0.0, "atoms_near": "B -0.85 1.87 -0.72; N 1.67 -1.40 -0.79; W -1.14 1.90 1.49; B -2.28 -0.19 1.43; W 0.62 -0.87 -2.51; W 1.26 -2.22 1.22; W -0.40 -0.47 2.79; B 1.88 -0.34 2.18; B 2.10 1.66 -1.29; N -1.65 -1.20 -2.35; W -1.38 0.95 -2.66; N -0.08 -3.16 -0.05; W -1.74 -2.63 1.05; W 0.95 3.21 0.01; W 1.22 1.95 2.48; W 3.21 -0.18 -1.33; W -3.14 1.52 -0.11; B -0.37 2.87 -2.00"}, "moving_most_across_the_top": "the guest", "at_the_end": {"neighbours": {"B": {"count": 3, "shortest_Å": 2.22, "mean_Å": 2.38}, "N": {"count": 1, "shortest_Å": 2.34, "mean_Å": 2.34}, "W": {"count": 8, "shortest_Å": 2.69, "mean_Å": 2.9}}, "charge_e": -0.39, "volume_Å³": 17.9, "moment_μB": 0.0}, "jump_Å": 1.7, "neighbours_left_behind": 5, "other_atoms_that_moved_over_1_Å": [], "band": [[0.0, 0.0], [0.0, 0.15], [0.1, 0.15], [0.5, 0.31], [0.9, 0.52], [1.4, 0.37], [1.7, 0.25]], "moved_with_spin": false, "rise_in_the_cell's_pressure_from_start_to_top_GPa": -0.25, "estimated_change_at_a_relaxed_volume_eV": {"barrier": -0.01}}}, {"hop": 2, "cell": 2, "between_sites_of": "W", "no_barrier": "From both sites the guest relaxed to within 1 Å of one place, so it makes no hop between them.", "no_binding": "The guest's places with and without the vacancy are 2.2 Å apart, so the difference between two sites would count as binding.", "doubts": ["At the start, the guest lies over 1 Å from its place in the hop of the host's own atom."], "substitution_energy_eV": {"r²SCAN": 2.28, "PBEsol": 2.16, "RPBE": 2.16}, "barrier_of_the_host's_own_atom_eV": {"r²SCAN": 1.18, "PBEsol": 1.02, "RPBE": 1.04}, "vacancy's_formation_energy_with_no_guest_eV": {"r²SCAN": 1.67, "PBEsol": 1.92, "RPBE": 1.61}, "in_r²SCAN": {"with_no_vacancy": {"distance_from_the_site_Å": 0.1, "neighbours": {"B": {"count": 2, "shortest_Å": 2.46, "mean_Å": 2.55}, "N": {"count": 1, "shortest_Å": 2.34, "mean_Å": 2.34}, "W": {"count": 10, "shortest_Å": 2.66, "mean_Å": 2.88}}, "charge_e": -0.6, "volume_Å³": 16.8, "moment_μB": 0.0}, "at_the_start": {"neighbours": {"B": {"count": 2, "shortest_Å": 2.27, "mean_Å": 2.37}, "W": {"count": 8, "shortest_Å": 2.69, "mean_Å": 2.93}}, "charge_e": -0.6, "volume_Å³": 19.9, "moment_μB": 0.0, "atoms_near": "B -0.40 1.69 1.46; B -1.00 -1.80 -1.36; W -2.52 -0.92 0.16; W 2.50 -1.13 0.55; W 1.97 1.31 -1.50; W 1.39 -1.44 -2.02; W -2.26 1.75 0.29; N 2.20 0.28 1.86; N 0.67 0.51 -2.81; W 0.49 -3.04 -0.21; W 0.35 3.08 0.02; W -1.58 0.51 2.79; N 0.08 -3.08 1.78; W 1.22 1.73 2.88"}}}, {"hop": 3, "cell": 3, "between_sites_of": "W", "no_barrier": "The guest hardly rests at its start, as its path rises by under 0.05 eV, on the band or in the single points.", "no_binding": "The pair falls from its start with hardly any barrier, so that is no resting place.", "substitution_energy_eV": {"r²SCAN": 1.32, "PBEsol": 1.38, "RPBE": 1.25}, "barrier_of_the_host's_own_atom_eV": {"r²SCAN": 0.77, "PBEsol": 0.74, "RPBE": 0.65}, "vacancy's_formation_energy_with_no_guest_eV": {"r²SCAN": 1.85, "PBEsol": 2.05, "RPBE": 1.83}, "in_r²SCAN": {"with_no_vacancy": {"distance_from_the_site_Å": 0.7, "neighbours": {"W": {"count": 8, "shortest_Å": 2.62, "mean_Å": 2.74}}, "charge_e": -0.78, "volume_Å³": 18.2, "moment_μB": 0.0}, "at_the_start": {"neighbours": {"N": {"count": 1, "shortest_Å": 2.46, "mean_Å": 2.46}, "W": {"count": 10, "shortest_Å": 2.6, "mean_Å": 2.99}}, "charge_e": -0.68, "volume_Å³": 20.3, "moment_μB": 0.0, "atoms_near": "N -0.30 2.06 -1.32; W 0.22 -2.57 -0.36; W 0.19 -1.48 2.27; W -1.62 2.27 0.19; W -0.01 1.16 2.58; W 1.05 2.64 0.56; N 2.08 0.92 -2.02; W 2.56 -1.61 0.42; W -1.71 0.86 -2.42; W -2.22 -1.76 -1.26; B 1.85 -2.04 -1.83; W 1.06 -0.50 -3.16; W 3.25 1.04 -0.29"}}}, {"hop": 4, "cell": 3, "between_sites_of": "W", "barrier_eV": {"r²SCAN": 0.1, "PBEsol": 0.09, "RPBE": 0.06}, "end_over_start_eV": {"r²SCAN": -1.16, "PBEsol": -1.05, "RPBE": -0.97}, "substitution_energy_eV": {"r²SCAN": 1.73, "PBEsol": 1.45, "RPBE": 1.67}, "binding_to_the_vacancy_eV": {"r²SCAN": 0.39, "PBEsol": 0.35, "RPBE": 0.4}, "activation_over_the_host's_own_atom_eV": {"r²SCAN": -0.87, "PBEsol": -0.74, "RPBE": -0.89}, "barrier_of_the_host's_own_atom_eV": {"r²SCAN": 0.58, "PBEsol": 0.49, "RPBE": 0.55}, "vacancy's_formation_energy_with_no_guest_eV": {"r²SCAN": 2.36, "PBEsol": 2.52, "RPBE": 2.25}, "log10_of_the_hop's_rate_per_s": {"100 °C": {"r²SCAN": 11.6, "PBEsol": 11.6, "RPBE": 12.0, "spread": 0.4}, "400 °C": {"r²SCAN": 12.4, "PBEsol": 12.4, "RPBE": 12.7, "spread": 0.3}}, "in_r²SCAN": {"with_no_vacancy": {"distance_from_the_site_Å": 0.0, "neighbours": {"B": {"count": 4, "shortest_Å": 2.16, "mean_Å": 2.25}, "W": {"count": 9, "shortest_Å": 2.71, "mean_Å": 2.95}}, "charge_e": -0.83, "volume_Å³": 17.2, "moment_μB": 0.0}, "at_the_start": {"neighbours": {"B": {"count": 4, "shortest_Å": 2.14, "mean_Å": 2.3}, "W": {"count": 8, "shortest_Å": 2.73, "mean_Å": 3.01}}, "charge_e": -0.75, "volume_Å³": 18.6, "moment_μB": 0.0, "atoms_near": "B -1.93 -0.28 -0.89; B 1.93 -0.08 1.14; B -0.12 0.70 2.14; B -0.09 -2.46 0.66; W 0.39 -1.04 -2.49; W 2.21 1.20 -1.12; W -1.80 -1.34 1.77; W -1.02 2.61 0.77; W 2.25 -1.98 -0.18; B 0.75 3.02 -0.46; W 1.76 2.31 1.34; W -1.76 -2.64 -0.77; W 0.86 -1.81 2.68; N -2.87 1.76 1.02"}, "at_the_top": {"neighbours": {"B": {"count": 4, "shortest_Å": 2.09, "mean_Å": 2.37}, "W": {"count": 6, "shortest_Å": 2.7, "mean_Å": 2.91}}, "charge_e": -0.62, "volume_Å³": 19.0, "moment_μB": 0.0, "atoms_near": "B -1.60 -1.16 -0.68; B 0.41 -0.17 2.30; B 0.91 2.32 -0.22; B 2.05 -0.75 1.35; W 2.50 0.47 -0.91; W -1.09 2.32 0.89; W 0.63 -1.73 -2.15; W 2.00 1.65 1.53; W -1.44 -1.94 1.83; N -2.67 1.11 1.24; B 0.24 -3.08 0.73; W -2.97 0.85 -0.76; W -0.56 3.17 -1.56"}, "moving_most_across_the_top": "the guest", "at_the_end": {"neighbours": {"B": {"count": 2, "shortest_Å": 2.25, "mean_Å": 2.3}, "W": {"count": 9, "shortest_Å": 2.7, "mean_Å": 2.89}}, "charge_e": -0.91, "volume_Å³": 19.3, "moment_μB": 0.0}, "jump_Å": 2.08, "neighbours_left_behind": 8, "other_atoms_that_moved_over_1_Å": [], "band": [[0.0, 0.0], [0.2, 0.04], [0.5, 0.07], [0.8, 0.09], [1.2, 0.03], [1.6, -0.43], [2.0, -1.02], [2.0, -1.11], [2.1, -1.13]], "moved_with_spin": false, "rise_in_the_cell's_pressure_from_start_to_top_GPa": -0.05, "estimated_change_at_a_relaxed_volume_eV": {"barrier": 0.0}}}], "run_times": ["r²SCAN relaxations and elastic bands in our DFT code, for a hop into a vacancy, 4 runs (109 atoms): 33 to 39 s each on one H200.", "searches for lower electronic states, and single points in r²SCAN, PBEsol and RPBE, in our DFT code, 7 runs (109 to 110 atoms): 34 to 102 s each on one H200.", "a search for paths on the learned potential PET-MAD-S 1.6, 4 runs (109 atoms): 458 to 484 s each on 4 vCPUs (AMD EPYC).", "r²SCAN relaxations and elastic bands in our DFT code, for a hop into a vacancy, 4 runs (109 atoms): 18 to 39 s each on one H100.", "searches for lower electronic states, and single points in r²SCAN, PBEsol and RPBE, in our DFT code, 8 runs (109 to 110 atoms): 31 to 84 s each on one H100.", "r²SCAN relaxations in our DFT code, of a guest on the host's site, 4 runs (110 atoms): 148 to 223 s each on 8 vCPUs (AMD EPYC 9755).", "r²SCAN relaxation of an element's crystal in our DFT code, 2 runs (1 atoms): 7 to 9 s each on 8 vCPUs (AMD EPYC).", "PBEsol relaxation of an element's crystal in our DFT code, 2 runs (1 atoms): 7 s each on 8 vCPUs (AMD EPYC).", "RPBE relaxation of an element's crystal in our DFT code, 2 runs (1 atoms): 7 to 8 s each on 8 vCPUs (AMD EPYC)."]}